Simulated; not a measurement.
{"formula": "La3YSe6", "space_group": "R-3", "property": "Bader charges", "method": {"name": "r²SCAN+rVV10, with Bader's analysis of the density", "program": "our DFT code", "known_error": "In our tests on over 100 crystals, our DFT code's and VASP's mean charges of an element differed by 0.01 e in the median, and by about 0.3 e at most, in perchlorates, where our DFT code's match a calculation with all the electrons."}, "notes": ["A Bader charge is not an oxidation state: in a salt it's usually smaller, and in an alloy it also counts how the atoms share the space.", "Our own script averages the atoms' charges, and gives any maximum of the density on a bond between two like atoms of a non-metal or metalloid to those atoms.", "The remaining notes are on the crystal's structure and ground state.", "The gap in r²SCAN+rVV10 is typically 20 to 30% too narrow, by our tests."], "caution": "The crystal's structure or ground state is in some doubt; see the notes after the results.", "values": {"mean_charges_e": {"La": 1.88, "Y": 1.97, "Se": -1.27}, "mean_basin_volumes_Å3": {"La": 23.2, "Y": 15.0, "Se": 39.8}}, "structure": {"cell": {"a": 12.41, "c": 14.558}, "sites": [["La", "18f", 0.0499, 0.2709, 0.2002], ["Y", "3a", 0, 0, 0], ["Y", "3b", 0, 0, 0.5], ["Se", "18f", 0.022, 0.2067, 0.3984], ["Se", "18f", 0.032, 0.1927, 0.8815]], "relaxed_in": "r²SCAN+rVV10", "starting_structure": "a calculated one from the Alexandria database"}, "ground_state": {"method": "r²SCAN+rVV10", "program": "our DFT code", "energy_above_hull_meV_per_atom": 79, "magnetic_order": "none"}, "notes_on_the_results": {"notes": ["The remaining notes are on the crystal's structure and ground state.", "The crystal lies 79 meV per atom above another structure of this formula, one built by analogy with a form of La₃LuSe₆, in space group Pnnm."]}, "run_times": {"this_property": ["Our DFT code, r²SCAN+rVV10 single point with Bader charges (20 atoms, 54 k-points): 16 s on 16 vCPUs (AMD EPYC)."]}}